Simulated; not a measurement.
{"formula": "MgZr2Ti", "space_group": "P4/mmm", "property": "optical response and colour of a metal", "method": {"name": "r²SCAN", "program": "dft", "known_error": "In our tests on 21 metals, its reflectance near 633 nm missed the measured one by 4 percentage points in the median, but by 19 to 28 in copper, TiN and AuAl₂, and in an earlier test by 38 in VN."}, "notes": ["The spectrum is that of independent particles, without local fields or spin–orbit coupling. The free electrons' damping isn't calculated, but taken as 0.1 eV. The transitions between bands are smeared by 0.1 eV, and their lifetimes, which would smooth peaks and dips, are left out.", "A reflectance is a flat surface's at normal incidence, and the colour is that of its mirror reflection in daylight. They and ε are means over polarisations. The film is free-standing and has that mean ε, and the sunlight is AM1.5G. The sphere is far smaller than the wavelength, and a value for a range is a mean over photon energy.", "The lowest plasmon is taken as the first energy at which ε₁ rises through zero with an ε₂ under 2, or under 5 if that zero is sharp. The strongest peak of energy loss can lie far higher. Over 8 eV ε₁ often grazes zero, so the plasmon can be many eV wide, and another zero could have counted. Its energy hasn't been tested against measurement."], "values": {"unscreened_plasma_energy_of_free_electrons_eV": 3.49, "least_unscreened_plasma_energy_over_polarisations_eV": 3.03, "polarisation_of_plasmon_and_onset": "across c", "lowest_plasmon_eV": 13.93, "interband_onset_eV": null, "reflectance_percent": {"450 nm": 61, "550 nm": 62, "633 nm": 62, "650 nm": 63}, "permittivity_at_633_nm": {"ε1": -5.4, "ε2": 27}, "interband_ε2": {"0.5 eV": 43, "0.75 eV": 41, "1 eV": 39, "1.25 eV": 40, "1.5 eV": 44, "2 eV": 26, "3 eV": 13, "5 eV": 6.4}, "plasmonic_quality_−ε1/ε2_at_633_nm": 0.2, "colour_CIELAB": {"L*": 83, "a*": 0, "b*": 0, "C*": 0}, "sunlight_absorbed_by_an_opaque_piece_percent": 37, "daylight_through_a_10_nm_film_percent": 17, "width_of_hyperbolic_range_eV": 0.0, "absorption_of_a_small_sphere_in_water_um2_per_um3": {"400 to 700 nm": 13, "700 to 1350 nm": 3.4}, "mean_interband_ε2_from_800_to_2500_nm": 41}, "structure": {"cell": {"a": 3.036, "c": 9.397}, "sites": [["Mg", "1a", 0, 0, 0], ["Zr", "2h", 0.5, 0.5, 0.2764], ["Ti", "1b", 0, 0, 0.5]], "relaxed_in": "r²SCAN", "starting_structure": "a calculated one from the Alexandria database"}, "ground_state": {"method": "r²SCAN", "program": "dft", "energy_above_hull_meV_per_atom": 18, "magnetic_order": "none"}, "notes_on_the_results": {"notes": ["The DFT code found the electrons' ground state again for the spectrum, with its own PAW datasets, at the structure that an earlier build had relaxed. The spectrum's ε₁ includes, at each photon energy, the part from the empty bands above those that are summed, and from the atoms' cores where their datasets allow that.", "The free electrons' plasma energy is 3.49 eV (3.7 across c and 3.0 along c). The plasmon is given for light polarised across c, where the crystal conducts best. That polarisation's ε₁ first rises through zero at 0.76 eV, but with an ε₂ of 41 that is too damped to count as a plasmon. The lowest zero that is sharp, or has little loss, is the plasmon at 13.93 eV.", "For light polarised across c, the ε₂ of the transitions between bands is already over 1 at 0.3 eV, the lowest energy that is looked at, so no onset is given. A clear window, in which it stays under 1 just above the plasmon, is looked for only where the plasmon lies under 5 eV.", "The absorption of a small sphere of it in water has no strong, clear peak between 0.5 and 5 eV, but rises to 84 μm² per μm³ by 5 eV. The sphere's plasmon needs ε₁ near −3.5 and a small ε₂.", "From 0.41 eV to 0.75 eV, ε₁ is negative for one polarisation and positive for another. But to count as hyperbolic it has to be larger in size than ε₂ in both, and no such range is 0.05 eV wide. Within that stretch it comes nearest at 0.48 eV, where ε is −30 + 64i across c and 16 + 33i along c.", "ε₁ only grazes zero at the plasmon of 13.93 eV, so a small change in ε₁ would remove that crossing. At energies just above the plasmon it stays under 0.03, and it turns negative again at 14.16 eV. Its widest positive stretch after that is from 15.01 eV to the spectrum's end, at 24.00 eV."]}, "run_times": {"this_property": ["r²SCAN single point with independent-particle optics (4 atoms, 726 k-points, 42 empty bands, k·p interpolation between 363 of the k-points): 48 s on 16 vCPUs (Intel Xeon)."]}}